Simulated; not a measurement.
{"formula": "BaSr2Bi2", "space_group": "P-3m1", "property": "relaxed structure and formation energy", "method": {"name": "r²SCAN+rVV10", "program": "our DFT code", "known_error": "On compounds with a large volume per atom in our tests, it missed measured formation enthalpies by 0.06 eV per atom and volumes by 1.7% on average. Its competing phases and elements may have used one too. Put on one zero, their energies agreed within 0.13 meV per atom in nine of ten, but about one magnetic run in fifty ended in another state."}, "notes": ["A learned potential took the relaxation's first steps, and DFT finished it. No distortion of lower symmetry was looked for, except any that an order of spins or orbitals brings, so the crystal may be unstable against one.", "The values with spin–orbit coupling rest on a further run, with no atom moved. All the others leave it out. In our tests on six compounds, our DFT code and VASP differed by 0.01 eV per atom on average in the coupling's effect on the formation energy.", "The hull is built from a list of measured and predicted phases of these elements, in the same method. Most of those were relaxed by a learned potential and then loosely by DFT, which in a few left the potential's cell as it was.", "Without spin–orbit coupling, which lowers free atoms of Tl, Pb, Bi and Po, the cohesive energy is too high.", "Our list of phases has no other structure of this formula, so none was compared.", "Without spin–orbit coupling, the gap in r²SCAN+rVV10 of a compound of Pb, Bi or Po can be far wider than the real one, as it is in PbTe and Bi₂Te₃.", "With spin–orbit coupling a gap in r²SCAN+rVV10 is usually too narrow, so it needn't be nearer the real one than the gap without."], "structure": {"cell": {"a": 5.523, "c": 8.289}, "sites": [["Ba", "1a", 0, 0, 0], ["Sr", "2d", "1/3", "2/3", 0.3486], ["Bi", "2d", "1/3", "2/3", 0.768]], "relaxed_in": "r²SCAN+rVV10", "before_relaxation": {"source": "a calculated one from the Alexandria database", "space_group": "P-3m1", "cell": {"a": 5.581, "c": 8.406}, "sites": [["Ba", "1a", 0, 0, 0], ["Sr", "2d", "1/3", "2/3", 0.3487], ["Bi", "2d", "1/3", "2/3", 0.7677]]}}, "values": {"formation_energy_eV_per_atom": -1.13, "energy_above_hull_meV_per_atom": 6, "cohesive_energy_eV_per_atom": 3.37, "band_gap_eV": 1.33, "gap_is_direct": true, "least_direct_gap_eV": 1.33, "density_g_per_cm3": 5.54, "volume_Å3_per_atom": 43.79, "magnetic_order": "none", "formation_energy_with_spin_orbit_eV_per_atom": -1.111, "band_gap_with_spin_orbit_eV": 1.03, "least_direct_gap_with_spin_orbit_eV": 1.05, "dimensions_of_bonding": 3, "is_polar": false, "nearest_neighbours_Å": {"Sr–Bi": 3.33, "Ba–Bi": 3.72}, "neighbours": {"Ba": "6 Bi at 3.72 Å and 6 Sr at 4.30 Å", "Sr": "4 Bi (3 at 3.33 and 1 at 3.48 Å), 3 Sr at 4.06 Å and 3 Ba at 4.30 Å", "Bi": "4 Sr (3 at 3.33 and 1 at 3.48 Å) and 3 Ba at 3.72 Å"}, "lowest_mixture_of_other_formulas": [{"formula": "Sr3Bi2", "space_group": "R-3", "share_of_atoms": 0.667, "formation_energy_eV_per_atom": -1.116, "structure_is_by_analogy": true}, {"formula": "Ba3Bi2", "space_group": "I-42d", "share_of_atoms": 0.333, "formation_energy_eV_per_atom": -1.177, "structure_is_by_analogy": true}], "energy_above_that_mixture_meV_per_atom": 6}, "notes_on_the_results": {"notes": ["The formation energy is relative to bcc Ba, fcc Sr (ferromagnetic in r²SCAN+rVV10, unlike the real metal; the moments lower it by about 8 meV per atom) and rhombohedral Bi.", "The relaxed crystal is itself among the listed phases, one built by analogy with a form of BaMg₂Bi₂.", "No moments survive from a start with parallel spins.", "The band gap is direct, at Γ. The conduction bands are as low at M, to within 0.01 eV."]}, "run_times": {"relaxation_and_ground_state": ["The learned potential PET-MAD, first guess at the structure, which DFT may not use (5 atoms): 11 s on 4 vCPUs (Intel Xeon).", "Our DFT code, r²SCAN+rVV10 single point, 2 runs (5 atoms): 3 s (36 k-points) and 8 s (48 k-points, spin-polarised) on 4 vCPUs (AMD EPYC).", "Our DFT code, r²SCAN+rVV10 relaxation (5 atoms, 48 k-points, 6 steps): 12 s on 4 vCPUs (AMD EPYC).", "Our DFT code, r²SCAN+rVV10 relaxation (5 atoms, 240 k-points, 3 steps): 4 s on 16 vCPUs (AMD EPYC).", "Our DFT code, r²SCAN+rVV10 single point with band energies, 2 runs (5 atoms, 48 k-points): 3 s (bands at 9 k-points) and 5 s (bands at 38 k-points) on 4 vCPUs (AMD EPYC).", "Our DFT code, r²SCAN+rVV10+SOC single point with band energies (5 atoms, 36 k-points, bands at 9 k-points): 6 s on 4 vCPUs (AMD EPYC).", "Our DFT code, r²SCAN+rVV10+SOC single point with band energies (5 atoms, 36 k-points, with a search for the band edges over many further k-points): 9 s on 16 vCPUs (AMD EPYC).", "Together these used 6.7 vCPU-minutes."]}}